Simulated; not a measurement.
{"series": "Selective deposition: Ru(tmm)(CO)₃ [tricarbonyl(trimethylenemethane)ruthenium], after each inhibitor, on two surfaces. The first is TiN(111), with a full layer of O in the places of the next N, and H on one O in three, and the second is amorphous SiO₂ with 4.1 OH per nm²", "what_changes": "the inhibitor", "about": "These values are gathered from the members' own records, and the series may have further members that aren't given here. A pair of members is compared in the methods that have both. The methods disagree on it if two put it in opposite orders, each by more than any stated margin, and it's otherwise too close to tell if one is within that margin. Signs are counted likewise. A percentage is null where the mean size is within the margin. Agreement between methods doesn't show that they're right.", "quantities": [{"quantity": "the inhibitor's binding energy on the first clean surface less that on the second, in eV, which is negative where the first binds it more strongly", "methods_and_checks": ["Plane-wave PAW DFT, on periodic slabs. Learned potentials quenched any glass and proposed the poses and paths, and r²SCAN+rVV10 refined the lowest, so it gives the structures, bond lengths and charges. The other functionals' energies are single points on those structures, with hybrids only where the slab has a gap. A lower pose or path may exist, and only a few sorts of first reaction were searched. This method's transition states missed our check against measurements: r²SCAN+rVV10 put 18 of 19, mostly of small molecules on silicon and metals, lower against the gas than experiments do, and was off by 0.38 eV on average (76% of their mean size, or 3.7 decades in a rate at 250 °C), and rev-vdW-DF2 by 0.30 eV (59%). A second check judged r²SCAN+rVV10's mean errors by pass marks that we fixed beforehand. Its measurements are mostly of small molecules, and its desorptions mostly of weakly bound ones, near 200 K. The 55 free-energy barriers to desorption from metals were 22% off, mostly too high, which passes, but is no better than guessing one value for all (rev-vdW-DF2 was 30% off, mostly too low, and misses). Without Au and Ag r²SCAN+rVV10's error is 32%, which would miss. The 31 on bare oxides and graphite were 18% off, which passes (rev-vdW-DF2 was 29% off, and misses). The 20 prefactors of desorption were 1.5 decades off, mostly too high, which only just passes, but is no better than guessing one value for all. The 16 free-energy barriers to a first reaction on metals were 26% off, mostly too low, which misses (rev-vdW-DF2 was 26% off, mostly too low, and misses). The 14 free-energy barriers to a layer's decomposition on metals were 51% off, mostly too high, which misses, and is no better than guessing one value for all (rev-vdW-DF2 was 50% off, and misses). The worst was four times too high, in a perfect layer that left its fragments no free site, and 3 more layers gave no value. The 10 chances that a precursor reacts at a collision were 4.2 decades off, too high in 8, which misses, and is no better than guessing one value for all (rev-vdW-DF2 was 4.0 decades off, too high in 8, and misses). About half of those references are our estimates from the dose that saturates a face, whereas the calculation is for its best site. The 12 chances that H₂ or CH₄ reacts at a collision with a metal were 1.6 decades off, too high in 12, which passes (rev-vdW-DF2 was 1.0 decades off, too high in 10, and passes). The 43 full layers' densities were 27% off, which misses. On metals the outcome was right for 42 of 43 molecules that react on heating, and 18 of 27 that leave whole, which misses. Another 5 of its slowest cases hadn't ended. No rate was checked for a precursor of Mo, Ru or Hf, on a native oxide, or for any precursor on a layer. These are calculated steps on ideal slabs, and no forecast of whether or where a film grows, even where the methods agree. A rule that we built on such steps called 22 of 50 published cases of selective deposition rightly (44%), where always saying “no selectivity” gets 25. Our oxidised TiN ends in a closed, ordered layer, in which each O is bonded to three Ti, with no terminal OH or open Ti. In r²SCAN+rVV10 at 250 °C, eight inhibitors reacted 3 to 26 decades more slowly on it than on our amorphous TiO₂, so a real, disordered oxide on TiN may be far more reactive."], "members": [{"member": "AcOH [acetic acid]", "r²SCAN+rVV10": 0.14, "rev-vdW-DF2": 0.16, "optB88-vdW": 0.21}, {"member": "BuPO₃H₂ [butylphosphonic acid]", "r²SCAN+rVV10": 0.0, "rev-vdW-DF2": 0.02, "optB88-vdW": 0.12}, {"member": "Si(nPr)(OMe)₃ [trimethoxy(propyl)silane]", "note": "Its binding on oxidised TiN has these doubts. One of the face's protons moved to, or well towards, another atom under the bound molecule. The binding includes that, and no barrier to it was searched for.", "r²SCAN+rVV10": 0.16, "rev-vdW-DF2": 0.19, "optB88-vdW": 0.26}, {"member": "SiMe₃(NMe₂) [(dimethylamino)trimethylsilane]", "r²SCAN+rVV10": -0.12, "rev-vdW-DF2": -0.06, "optB88-vdW": -0.03}, {"member": "hexyne [3-hexyne]", "r²SCAN+rVV10": 0.01, "rev-vdW-DF2": 0.03, "optB88-vdW": 0.03}], "agreement": {"margin": 0.05, "all methods": {"on_each_member's_sign": {"agree": 2, "disagree": 0, "too_close_to_tell": 3}, "on_each_pair's_order": {"agree": 8, "disagree": 0, "too_close_to_tell": 2}}, "rev-vdW-DF2 against r²SCAN+rVV10": {"on_each_member's_sign": {"agree": 3, "disagree": 0, "too_close_to_tell": 2}, "on_each_pair's_order": {"agree": 8, "disagree": 0, "too_close_to_tell": 2}, "mean_difference": 0.03, "mean_absolute_difference_as_percent_of_the_mean_size": 34.9, "mean_absolute_difference_in_changes_between_members_as_percent_of_their_mean_size": 12.9}, "optB88-vdW against r²SCAN+rVV10": {"on_each_member's_sign": {"agree": 2, "disagree": 0, "too_close_to_tell": 3}, "on_each_pair's_order": {"agree": 8, "disagree": 0, "too_close_to_tell": 2}, "mean_difference": 0.08, "mean_absolute_difference_as_percent_of_the_mean_size": 93.0, "mean_absolute_difference_in_changes_between_members_as_percent_of_their_mean_size": 32.9}}}]}